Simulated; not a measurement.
{"formula": "CuMn2Ti3(PO4)6", "space_group": "P1", "property": "surface energy and band edges", "of": {"face": "(-3 2 2)", "terminations": ["half a plane of O, with O at 0.20 Å, O (out of P2O) at 0.30 Å, Ti2O at 0.47 Å, MnPO2 (out of Mn2PO2) at 0.70 Å, 2 P (out of P2O) at 1.35 Å, 3 O (out of 4 O) at 1.71 Å and O at 1.98 Å beneath it as cut", "O (out of 4 O), with O at 0.18 Å, O (out of P2O) at 0.38 Å, CuTiPO4 at 0.60 Å, Mn (out of Mn2PO2) at 0.98 Å, 2 P (out of P2O) at 1.42 Å, half a plane of O at 1.77 Å and 2 O at 1.95 Å beneath it as cut"]}, "method": {"name": "r²SCAN+U (U = 1.7 eV on Mn and 1.4 eV on Ti) on a slab", "program": "dft"}, "notes": ["The cut isn't flat, but goes round some atoms.", "The slab's two sides differ, so its energy and stress are their means, and any pair of numbers is in the order of the terminations.", "With a U, the d or f electrons at a face may have several states, and no other was sought.", "The slab is bare and stoichiometric. A learned potential (PET-OMat) chose its cut.", "The remaining notes are on the crystal's structure and ground state.", "r²SCAN binds monovalent Cu in oxides too weakly against divalent Cu and the metal, by about 0.1 eV for each Cu atom in our test against measurement. So it makes Cu₂O unstable against CuO and Cu, though the real one is stable.", "r²SCAN+U can choose the wrong magnetic order, or give one to a crystal that really has none."], "caution": "Some of these results are doubtful; see the notes after them.", "values": {"mean_surface_energy_J_per_m2": null, "ionisation_energy_eV": null, "electron_affinity_eV": null}, "structure": {"cell": {"a": 8.507, "b": 8.524, "c": 8.535, "alpha": 90.73, "beta": 119.28, "gamma": 119.36}, "sites": [["Cu", "1a", 0, 0, 0], ["Mn", "1a", 0.2892, 0.8671, 0.1492], ["Mn", "1a", 0.2957, 0.3633, 0.6538], ["Ti", "1a", 0.003, 0.5063, 0.5082], ["Ti", "1a", 0.5832, 0.7177, 0.2967], ["Ti", "1a", 0.5917, 0.2149, 0.8017], ["P", "1a", 0.087, 0.9079, 0.6942], ["P", "1a", 0.0984, 0.4041, 0.9086], ["P", "1a", 0.5023, 0.8104, 0.6088], ["P", "1a", 0.5083, 0.3204, 0.4087], ["P", "1a", 0.7939, 0.6072, 0.11], ["P", "1a", 0.7998, 0.1077, 0.1955], ["O", "1a", 0.1067, 0.9102, 0.8817], ["O", "1a", 0.1097, 0.7505, 0.6425], ["O", "1a", 0.1289, 0.4382, 0.7436], ["O", "1a", 0.1307, 0.2519, 0.9613], ["O", "1a", 0.2675, 0.5994, 0.0722], ["O", "1a", 0.2699, 0.1013, 0.7144], ["O", "1a", 0.3004, 0.6166, 0.5671], ["O", "1a", 0.3535, 0.1336, 0.2492], ["O", "1a", 0.4716, 0.303, 0.57], ["O", "1a", 0.4788, 0.8101, 0.4164], ["O", "1a", 0.4923, 0.979, 0.6608], ["O", "1a", 0.4933, 0.4856, 0.3492], ["O", "1a", 0.6149, 0.9429, 0.2045], ["O", "1a", 0.6178, 0.445, 0.9156], ["O", "1a", 0.6708, 0.6705, 0.1476], ["O", "1a", 0.6796, 0.1706, 0.0342], ["O", "1a", 0.7, 0.8234, 0.7606], ["O", "1a", 0.7437, 0.3808, 0.4934], ["O", "1a", 0.8676, 0.8666, 0.5285], ["O", "1a", 0.87, 0.3545, 0.8478], ["O", "1a", 0.8817, 0.5271, 0.2668], ["O", "1a", 0.9288, 0.0567, 0.1628], ["O", "1a", 0.9607, 0.2686, 0.3912], ["O", "1a", 0.9847, 0.765, 0.1124]], "relaxed_in": "r²SCAN+U (U = 1.7 eV on Mn and 1.4 eV on Ti)", "starting_structure": "a calculated one from the Materials Project", "slab": {"atoms": 216, "thickness_A": 16.1, "surface_cell": {"a": 12.14, "b": 14.93, "gamma": 66.1}}}, "ground_state": {"method": "r²SCAN+U", "program": "dft", "energy_above_hull_meV_per_atom": 28, "magnetic_order": "ferrimagnetic", "kind_of_order_is_decided_in_this_method": false}, "notes_on_the_results": {"notes": ["As cut, the slab has an electric field inside, from a polar cut or from charge that passes between its sides, and it wasn't relaxed. Another termination of this face needn't have one. Such a field tilts a slab's levels, and makes its energy depend on its thickness. So its figures are unreliable, and none is given as a value.", "The cut breaks 6.0 Mn–O (2.13 to 2.30 Å), 5.4 Ti–O (1.99 to 2.09 Å) and 1.8 Cu–O (2.00 to 2.28 Å) bonds per nm², for the two new faces together.", "The remaining notes are on the crystal's structure and ground state.", "The crystal's relaxation began in space group R3 with 36 atoms in the primitive cell, and didn't keep that symmetry.", "The magnetic order is undecided, since the lowest states are too close to rank with confidence.", "The crystal has moments on Cu, which has no U, and in our tests on such compounds the gap in r²SCAN+U was typically a third of HSE06's."], "on_the_method": {"known_error": "None applies, since it gives no value."}}, "run_times": {"this_property": ["The learned potential PET-OMat, first guess at the structure, which DFT may not use (36 atoms): 19 s on 4 vCPUs (AMD EPYC).", "The learned potential PET-OMat, screening and relaxations of candidate slabs, 9 runs: from 10 s (at most 96 atoms) to 20 min (at most 200 atoms, 9 faces) on 16 vCPUs (AMD EPYC), summing to 57 min.", "r²SCAN+U single point, 21 runs (spin-polarised): from 28 s (36 atoms, 36 k-points) to 19 min (108 atoms, 49 k-points, cell with vacuum) on 16 vCPUs, summing to 2.5 h.", "r²SCAN+U single point, 3 runs (spin-polarised, cell with vacuum): from 27 min (180 atoms, 35 k-points) to 40 min (216 atoms, 20 k-points) on 32 vCPUs, summing to 1.7 h.", "r²SCAN+U single point with band energies (36 atoms, 3×3×3 k-mesh, bands at 1 k-point, spin-polarised): 16 s on 16 vCPUs (AMD EPYC).", "HSE06 single point with band energies (36 atoms, 3×3×3 k-mesh, bands at 4 k-points, spin-polarised): 2.2 min on 32 vCPUs (Intel Xeon).", "Together these used 111 vCPU-hours.", "These runs were for 6 cuts of its faces together."]}}